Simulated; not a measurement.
{"formula": "C15H11N5O", "space_group": "P-1", "property": "orbital make-up of the electronic states", "method": {"name": "r²SCAN+rVV10, with Löwdin's projections of the states", "program": "our DFT code", "known_error": "In our tests on 61 crystals, our DFT code and VASP agreed within 0.05 eV on a centre and 1 point on a share nine times in ten, but another choice of orbitals often changes a share by 10 to 60% of itself, and typically moves a centre by 0.1 eV, or by 0.3 for an early metal's d and 0.7 for a metal's p."}, "notes": ["Our DFT code projects the states on free atoms' orbitals, made orthogonal by Löwdin's method, and our own script averages over energy, so counts and shares are approximate.", "A shell's centre is the mean energy of the middle 80% of its filled states, over all its element's atoms, and its marks are the means around their 10% and 90% points. Its count includes its share of the bonds, so a formally empty shell has one too.", "What a shell has below the lowest energy that is counted, as in the 2s bands of N, O and F, is left out, so its count can be short.", "Energies are from the valence-band top, and states are counted down to −12 eV. A shell may have gaps between its marks, so its centre is a mean and needn't be a level. Weight in a distant band can pull a mark far out, and the centre too.", "The shares of the highest filled and the lowest empty state are means over any states that are degenerate with them. Those within 0.3 eV can differ, since a flatter band nearby can outweigh that state.", "The rest of the states lies in shells that aren't named, such as most elements' outer s, or in no orbital, as between the atoms.", "The remaining notes are on the crystal's structure and ground state.", "In a crystal of molecules, the gap in r²SCAN+rVV10 was typically 35 to 45% narrower than by G₀W₀ in our tests."], "values": {"filled_shells": {"C 2p": {"electrons_per_atom": 2.8, "centre_eV": -4.83, "lower_mark_eV": -9.4, "upper_mark_eV": -0.9}, "H 1s": {"electrons_per_atom": 0.7, "centre_eV": -5.76, "lower_mark_eV": -9.5, "upper_mark_eV": -2.8}, "O 2p": {"electrons_per_atom": 3.8, "centre_eV": -5.92, "lower_mark_eV": -10.0, "upper_mark_eV": -2.6}, "N 2p": {"electrons_per_atom": 3.1, "centre_eV": -4.18, "lower_mark_eV": -9.6, "upper_mark_eV": -1.2}}, "shares_within_0.3_eV_of_the_valence_band_top_percent": {"C 2p": 66, "N 2p": 30, "O 2p": 3, "the rest": 1}, "shares_within_0.3_eV_of_the_conduction_band_bottom_percent": {"C 2p": 44, "N 2p": 39, "O 2p": 15, "the rest": 2}, "shares_of_the_highest_filled_state_percent": {"C 2p": 65, "N 2p": 30, "O 2p": 3, "the rest": 1}, "shares_of_the_lowest_empty_state_percent": {"C 2p": 44, "N 2p": 39, "O 2p": 16, "the rest": 2}}, "structure": {"cell": {"a": 5.66, "b": 9.916, "c": 11.371, "alpha": 89.61, "beta": 101.1, "gamma": 103.12}, "sites": [["C", "2i", 0.01, 0.151, 0.1337], ["C", "2i", 0.0547, 0.667, 0.439], ["C", "2i", 0.0939, 0.8762, 0.6099], ["C", "2i", 0.1204, 0.9936, 0.6985], ["C", "2i", 0.122, 0.2277, 0.4188], ["C", "2i", 0.1406, 0.3323, 0.5032], ["C", "2i", 0.1835, 0.365, 0.9584], ["C", "2i", 0.2012, 0.1559, 0.0731], ["C", "2i", 0.2707, 0.7702, 0.468], ["C", "2i", 0.2745, 0.454, 0.872], ["C", "2i", 0.2814, 0.2507, 0.9832], ["C", "2i", 0.2912, 0.873, 0.5543], ["C", "2i", 0.4404, 0.6918, 0.1608], ["C", "2i", 0.4622, 0.427, 0.8131], ["C", "2i", 0.4684, 0.2235, 0.9229], ["H", "2i", 0.0412, 0.5843, 0.3743], ["H", "2i", 0.0452, 0.387, 0.0046], ["H", "2i", 0.0548, 0.0806, 0.6549], ["H", "2i", 0.1245, 0.7871, 0.8685], ["H", "2i", 0.2751, 0.2294, 0.374], ["H", "2i", 0.3077, 0.414, 0.5233], ["H", "2i", 0.3144, 0.0302, 0.7415], ["H", "2i", 0.3013, 0.7153, 0.2057], ["H", "2i", 0.4258, 0.7696, 0.425], ["H", "2i", 0.4626, 0.9506, 0.5808], ["H", "2i", 0.4653, 0.8697, 0.0554], ["O", "2i", 0.3642, 0.6133, 0.7502], ["N", "2i", 0.0245, 0.0476, 0.2093], ["N", "2i", 0.2138, 0.9899, 0.1985], ["N", "2i", 0.2163, 0.5699, 0.832], ["N", "2i", 0.3198, 0.055, 0.1157], ["N", "2i", 0.4851, 0.4734, 0.2616]], "relaxed_in": "r²SCAN+rVV10", "starting_structure": "a measured one from the Crystallography Open Database"}, "ground_state": {"method": "r²SCAN+rVV10", "program": "our DFT code", "energy_above_hull_meV_per_atom": 336, "magnetic_order": "none"}, "run_times": {"this_property": ["Our DFT code, r²SCAN+rVV10 single point with density of states (64 atoms, 45 k-points, 300-point k-mesh for the density of states): 3.0 min on 16 vCPUs (Intel Xeon)."]}}